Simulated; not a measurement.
{"formula": "BaMg3Ir", "space_group": "Pm-3m", "property": "Mössbauer parameters", "of": {"nucleus": "193Ir"}, "method": {"name": "r²SCAN", "program": "dft", "known_error": "In our tests its isomer shifts missed 7 measured ones by 0.12 mm/s on average, of a range of 2.5, but none was in an alloy."}, "notes": ["The parameters are for atoms at rest. They are calculated with harder PAW data than usual. Velocities are for the γ ray of 73 keV.", "The isomer shift is against Ir metal, from the density at the nucleus by a straight line that is fitted to the measured shifts of 7 sites. So few sites make the known error itself unsure, and five of them are complex ions, which we calculated in salts of our own choice.", "The values leave out spin–orbit coupling."], "values": {"sites": {"Ir": {"isomer_shift_mm_per_s": 0.56, "quadrupole_splitting_mm_per_s": 0}}}, "structure": {"cell": {"a": 5.131}, "sites": [["Ba", "1a", 0, 0, 0], ["Mg", "3c", 0, 0.5, 0.5], ["Ir", "1b", 0.5, 0.5, 0.5]], "relaxed_in": "r²SCAN", "starting_structure": "a calculated one from the Alexandria database"}, "ground_state": {"method": "r²SCAN", "program": "dft", "energy_above_hull_meV_per_atom": 20, "magnetic_order": "none"}, "notes_on_the_results": {"notes": ["By Löwdin's projections, Ir's d orbitals hold 8.80 electrons. These counts move charge from anions to cations, so they compare only between sites with like neighbours, and to about 0.03 electron."]}, "run_times": {"this_property": ["r²SCAN single point with electric field gradients, 2 runs (5 atoms, 800 eV cutoff): 21 s (1,372 k-points) and 44 s (3,456 k-points) on 4 vCPUs (AMD EPYC).", "r²SCAN single point (5 atoms, 686 k-points): 8 s on 4 vCPUs (AMD EPYC).", "Together these used 4.9 vCPU-minutes."]}}